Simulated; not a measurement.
{"formula": "C14H15NO5S", "space_group": "Cc", "property": "effective masses", "method": {"name": "r²SCAN+rVV10 without spin–orbit coupling or phonons, as the bare bands' conductivity masses, averaged over each edge's carriers at 300 K", "program": "The DFT code and BoltzTraP2 26.3.1"}, "notes": ["A carrier's mass is the harmonic mean over directions.", "The distance to the next band is the least at one k-point, among the states within 0.1 eV of the edge.", "A density-of-states mass gives the effective density of states at 300 K, and can lie under the conductivity mass where a band isn't parabolic.", "Values are capped at 50 mₑ. A heavier mass is only rough, and the interpolation's noise can make it far too light.", "Coordinates of k are in the reciprocal axes of the conventional cell.", "The remaining notes are on the crystal's structure and ground state.", "In a crystal of molecules, the gap in r²SCAN+rVV10 was typically 35 to 45% narrower than by G₀W₀ in our tests."], "structure": {"cell": {"a": 11.097, "b": 20.061, "c": 7.517, "beta": 130.14}, "sites": [["C", "4a", 0, 0.0102, 0], ["C", "4a", 0.0156, 0.2103, 0.3801], ["C", "4a", 0.0125, 0.4123, 0.804], ["C", "4a", 0.0542, 0.1097, 0.6199], ["C", "4a", 0.0524, 0.4699, 0.3515], ["C", "4a", 0.1289, 0.1568, 0.5542], ["C", "4a", 0.1613, 0.4004, 0.013], ["C", "4a", 0.2028, 0.4791, 0.5701], ["C", "4a", 0.2562, 0.3551, 0.6661], ["C", "4a", 0.2537, 0.455, 0.142], ["C", "4a", 0.3046, 0.4265, 0.7292], ["C", "4a", 0.3662, 0.315, 0.6483], ["C", "4a", 0.4472, 0.4422, 0.9404], ["C", "4a", 0.4569, 0.0235, 0.2188], ["H", "4a", 0.0084, 0.4202, 0.2841], ["H", "4a", 0.0761, 0.2426, 0.343], ["H", "4a", 0.0952, 0.1892, 0.9683], ["H", "4a", 0.146, 0.0846, 0.783], ["H", "4a", 0.1357, 0.3514, 0.503], ["H", "4a", 0.1747, 0.1274, 0.4866], ["H", "4a", 0.1546, 0.1218, 0.1514], ["H", "4a", 0.2051, 0.3505, 0.0774], ["H", "4a", 0.2308, 0.1811, 0.7129], ["H", "4a", 0.2569, 0.3319, 0.7991], ["H", "4a", 0.3008, 0.2718, 0.5376], ["H", "4a", 0.3411, 0.0158, 0.0514], ["H", "4a", 0.3955, 0.345, 0.5593], ["H", "4a", 0.4816, 0.2581, 0.9609], ["H", "4a", 0.4849, 0.3605, 0.148], ["O", "4a", 0.1274, 0.0303, 0.1769], ["O", "4a", 0.3586, 0.2552, 0.1961], ["O", "4a", 0.3992, 0.4409, 0.3462], ["O", "4a", 0.4172, 0.1418, 0.1696], ["O", "4a", 0.4423, 0.1742, 0.5093], ["N", "4a", 0.1738, 0.1705, 0.1318], ["S", "4a", 0.3536, 0.19, 0.2691]], "relaxed_in": "r²SCAN+rVV10", "starting_structure": "a measured one from the Crystallography Open Database"}, "values": {"electron_mass_mₑ": 20, "electron_masses_by_direction_mₑ": {"at 2° from the normal to the bc plane": 9.0, "at 2° from c": 33, "along b": "over 50"}, "electron_density_of_states_mass_mₑ": 14, "effective_density_of_conduction_states_at_300_K_per_cm3": 1.3e+21, "conduction_bottom_at": "zone-boundary point k = (0.5, 0.5, 0)", "distance_to_the_next_conduction_band_eV": 0.0, "hole_mass_mₑ": 4.4, "hole_masses_by_direction_mₑ": {"normal to the bc plane": 1.9, "along c": 7.2, "along b": "over 50"}, "hole_density_of_states_mass_mₑ": 6.8, "effective_density_of_valence_states_at_300_K_per_cm3": 4.4e+20, "valence_top_at": "zone-boundary point k = (0.5, 0.5, 0)", "distance_to_the_next_valence_band_eV": 0.0}, "ground_state": {"method": "r²SCAN+rVV10", "program": "dft", "energy_above_hull_meV_per_atom": 206, "magnetic_order": "none"}, "notes_on_the_results": {"notes": ["Electrons, whose edge lies at the zone-boundary point k = (0.5, 0.5, 0): 9.03 mₑ at 2° from the normal to the bc plane, 33.2 at 2° from c and 120 along b, with a harmonic mean of 20.1. Their density-of-states mass, with all bands and valleys, is 13.7 mₑ. At the edge's own wavevector, the next band lies 0.02 eV higher. Among the states within 0.1 eV of the edge, that vertical distance falls to zero.", "Holes, whose edge lies at the zone-boundary point k = (0.5, 0.5, 0): 1.85 mₑ normal to the bc plane, 7.19 along c and 1100 along b, with a harmonic mean of 4.40. Their density-of-states mass, with all bands and valleys, is 6.75 mₑ. At the edge's own wavevector, the next band lies 0.41 eV lower. Among the states within 0.1 eV of the edge, that vertical distance falls to zero.", "The remaining notes are on the crystal's structure and ground state.", "Its volume ends 6% smaller than in the measured structure from which it began. The calculation leaves out thermal and zero-point expansion."], "on_the_method": {"known_error": "We have no test on crystals of molecules or on bands as narrow as its electrons' and holes', whose masses depend strongly on the functional, and whose real carriers often hop as small polarons."}}, "run_times": {"this_property": ["r²SCAN+rVV10 single point with band energies, 6 runs (72 atoms, 16 k-points): from 19 s (bands at 2 k-points) to 6.0 min (bands at 320 k-points) on 16 vCPUs (Intel Xeon), summing to 16 min.", "BoltzTraP2, band interpolation and Boltzmann transport (72 atoms, 4 bands, 333 irreducible k-points): 3 s on 4 vCPUs (AMD EPYC).", "Together these used 4.3 vCPU-hours."]}}